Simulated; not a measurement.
{"material": "amorphous Al₂SiO₅", "defect": "P in place of Si", "method": "These results are calculated by density functional theory, in the hybrid HSE06 unless a key names another functional. The film is modelled by 6 periodic cells, with no surface, which were chosen from 8 for a low energy, a wide gap and few dangling bonds. First the learned potential PET-MAD-S 1.6 quenched them from the melt at about 70 K/ps, with springs to keep hot anions from pairing. r²SCAN then aged each by keeping whichever of over 100 local disturbances lowered it, and r²SCAN+rVV10 relaxed it to zero stress. Plain r²SCAN then relaxed its atoms once more. Each site is a random Si atom of a cell. The film only relaxes about the defect, and isn't melted or annealed with it, so an impurity that was there during growth may be bonded otherwise. Our plane-wave PAW DFT code relaxed each charge at fixed volume and spin, first in r²SCAN (500 eV) from distorted starts and from the neighbouring charges' structures, and then in HSE06 (450 eV) from the best of those, at the k-point (¼, ¼, ¼), with Γ too for the band edges. Spin–orbit coupling and zero-point motion are left out. Charged cells have Kumagai and Oba's correction, and vertical levels that of Gake et al., both in our own code, with the film's dielectric constants from perturbation theory in r²SCAN, at Γ in one to three of its cells.", "known_error": "In our tests, mostly on vacancies, H and main-group guests in oxides and nitrides, a site's thermodynamic level in HSE06 moved by 0.05 eV in VASP at the same structures (root mean square), by 0.2 in a cell four times as large, and by 0.2 with 60% more starts, which moved a mean of six sites by 0.1. Most hardly moved, and a few by 1 eV or more. Those starts moved HSE06's vertical levels by 0.4 eV, and formation energies in both HSE06 and r²SCAN by 0.2, apart from two sites in Si₃N₄. Where we compared them, HSE06's gaps of such cells lay from about 1.5 eV under measured ones (SiO₂ and AlN) to about 1 over (Nb₂O₅), so whether a level near an edge is in a real film's gap isn't settled.", "check_against_measurements": "In HSE06, eleven vertical levels in amorphous oxides were 0.9 eV from measured absorption, photoemission and detrapping energies (root mean square), which misses our bar of 0.6, though an absorption also has the attraction that these leave out. The error in a change was 1.2 eV, against 2.1 for predicting none. HSE06's thermodynamic levels in two silicate glasses failed against redox potentials in melts: under 80% of pairs were in order, and changes were worse than predicting none. A melt compensates each charge and these cells don't, and the errors follow the defect's charge, by about 1 eV for each unit.", "warnings": ["Some of these results are doubtful; see the notes after them."], "definitions": "A level is the Fermi level at which two relaxed charges are equal in energy, whatever barrier lies between them. A vertical level keeps the atoms of its first charge, and has no attraction between electron and hole. Each method's edges are its own highest filled and lowest empty levels of the same cell with nothing added. They can be tail states, and they and the film's own traps can lie on the miscoordinated atoms that a fast quench leaves. U is the level at which a charge gains an electron less that at which it loses one. It is given only at sites where every carrier is on or beside the defect, and the spin on the P changes in both steps with no bond between anions made or broken, so its mean needn't be the difference of the mean levels. A carrier counts as spread if under about half of it lies in a sphere of 15 atoms' volume. So small a cell can't hold a shallow, hydrogen-like state. A state with no unpaired electron is spin-restricted. Each method has its own state of each charge, which is the lowest that it found, except that one with a spread carrier has to be 0.7 eV lower to count, and one with a carrier trapped elsewhere 0.5 eV. Charges that weren't tried can be lower, as the film itself can trap further carriers. A bond is any contact within 0.45 Å of the covalent radii's sum that no third atom bridges at over 80°. Formation energies have the Fermi level at the method's own valence edge, and exchange atoms with black P and Si. They leave out what the glass itself gained, where undoing the defect shows a gain. If the P held all the change, its formal valence would be the charge plus 4. An atom's spin or share is that in its Voronoi cell.", "charges_tried": ["+1", "0", "−1"], "site": "2 of 6", "place_angstrom": [5.55, 0.85, 10.54], "bonds_of_the_Si_that_was_there_in_r2scan": "O at 1.59, O at 1.60, O at 1.61, O at 1.68 Å", "the_host_cells_atoms_by_number_of_bonds_in_r2scan": {"Al": {"4": 16, "5": 11, "6": 1}, "O": {"2": 30, "3": 38, "4": 2}, "Si": {"4": 13, "5": 1}}, "structure_before_relaxing_made_from_the_r2scan_host": {"lattice_angstrom": [[11.079, -0.088, 0.298], [-0.092, 10.997, 0.283], [0.301, 0.283, 11.0]], "positions_angstrom": {"Al1": [8.32, 9.48, 2.45], "Al2": [10.05, 2.22, 4.57], "Al3": [3.9, 4.94, 5.6], "Al4": [10.62, 6.99, 7.63], "Al5": [1.14, 9.15, 8.44], "Al6": [11.02, 3.93, 8.86], "Al7": [6.73, 7.76, 1.26], "Al8": [3.5, 9.99, 9.4], "Al9": [7.45, 3.25, 11.13], "Al10": [9.58, 10.1, 8.43], "Al11": [2.56, 9.08, 6.22], "Al12": [9.04, 7.84, 9.87], "Al13": [9.25, 2.22, 7.67], "Al14": [9.83, 6.77, 1.88], "Al15": [8.51, 3.86, 2.86], "Al16": [9.54, 1.32, 1.43], "Al17": [9.08, 5.54, 4.96], "Al18": [2.67, 10.23, 3.21], "Al19": [0.98, 4.23, 3.86], "Al20": [1.66, 1.98, 1.41], "Al21": [7.14, 1.62, 5.82], "Al22": [6.53, 9.28, 9.59], "Al23": [8.64, 0.31, 10.36], "Al24": [6.57, 4.61, 5.22], "Al25": [4.54, 7.04, 9.1], "Al26": [0.09, 7.11, 4.33], "Al27": [6.05, 2.32, 2.96], "Al28": [8.04, 5.15, 8.1], "O29": [1.95, 9.27, 10.18], "O30": [0.46, 5.68, 8.0], "O31": [9.19, 2.15, 3.0], "O32": [6.58, 2.79, 4.61], "O33": [3.12, 4.11, 4.31], "O34": [7.68, 5.02, 3.88], "O35": [10.85, 0.31, 4.79], "O36": [7.87, 5.13, 6.3], "O37": [8.77, 2.04, 11.02], "O38": [8.8, 9.84, 4.04], "O39": [9.01, 0.75, 8.56], "O40": [4.33, 9.93, 3.52], "O41": [2.69, 5.3, 6.7], "O42": [7.09, 3.27, 1.89], "O43": [9.29, 3.86, 8.23], "O44": [2.78, 7.23, 0.8], "O45": [4.39, 2.6, 2.6], "O46": [6.68, 2.18, 7.42], "O47": [2.12, 1.47, 8.75], "O48": [9.19, 9.67, 6.52], "O49": [2.08, 0.93, 2.95], "O50": [10.76, 4.17, 10.54], "O51": [5.41, 6.93, 7.6], "O52": [6.47, 0.67, 2.85], "O53": [2.1, 10.29, 4.94], "O54": [2.97, 2.56, 10.99], "O55": [4.42, 0.45, 9.49], "O56": [5.19, 3.97, 6.36], "O57": [4.92, 6.14, 10.51], "O58": [1.19, 8.13, 6.9], "O59": [0.13, 1.49, 0.96], "O60": [1.9, 1.23, 6.1], "O61": [2.02, 9.55, 1.78], "O62": [4.74, 0.02, 0.97], "O63": [0.26, 10.78, 8.01], "O64": [2.81, 6.72, 8.91], "O65": [0.75, 2.51, 4.41], "O66": [9.88, 6.75, 10.98], "O67": [11.14, 8.75, 4.73], "O68": [10.19, 6.49, 6.04], "O69": [4.82, 8.81, 9.49], "O70": [8.16, 4.76, 10.61], "O71": [8.91, 10.67, 1.36], "O72": [9.78, 6.63, 3.64], "O73": [10.52, 8.4, 8.78], "O74": [4.28, 3.05, 8.61], "O75": [5.27, 7.12, 1.75], "O76": [6.09, 2.35, 10.58], "O77": [10.08, 4.07, 4.4], "O78": [3.99, 8.23, 5.79], "O79": [9.46, 4.86, 1.74], "O80": [6.57, 9.38, 2.09], "O81": [3.86, 5.07, 1.9], "O82": [1.8, 3.55, 2.3], "O83": [0.22, 7.73, 1.23], "O84": [6.73, 8.28, 5.76], "O85": [7.4, 9.39, 8.09], "O86": [1.94, 4.03, 8.9], "O87": [8.38, 7.82, 1.85], "O88": [5.28, 6.05, 5.12], "O89": [7.28, 7.98, 10.51], "O90": [6.83, 10.92, 5.97], "O91": [6.76, 10.86, 10.44], "O92": [8.91, 6.65, 8.48], "O93": [9.09, 9.67, 10.1], "O94": [6.51, 4.49, 8.61], "O95": [1.26, 5.91, 4.01], "O96": [2.74, 9.84, 7.84], "O97": [8.93, 1.95, 5.95], "O98": [11.11, 2.34, 7.89], "Si99": [5.34, 7.43, 6.08], "Si100": [1.15, 1.21, 7.51], "Si101": [1.43, 0.9, 4.54], "Si102": [9.64, 5.13, 11.1], "Si103": [7.43, 9.55, 6.48], "Si104": [10.03, 9.82, 5.03], "Si105": [1.62, 8.35, 0.8], "Si106": [2.1, 5.53, 8.14], "Si107": [5.66, 3.39, 7.85], "Si108": [2.92, 2.74, 9.41], "Si109": [3.39, 3.83, 2.73], "Si110": [5.46, 10.49, 2.56], "Si111": [4.12, 6.33, 0.95], "P112": [5.55, 0.85, 10.54]}}, "gap_in_hse06_ev": 5.74, "gap_in_r2scan_ev": 4.62, "levels": [{"charges": "+1/0", "above_valence_edge_in_hse06_ev": 5.68, "below_conduction_edge_in_hse06_ev": 0.06, "above_valence_edge_in_r2scan_ev": 4.71}, {"charges": "0/−1", "above_valence_edge_in_hse06_ev": 3.08, "below_conduction_edge_in_hse06_ev": 2.66, "above_valence_edge_in_r2scan_ev": 2.28}, {"charges": "+1/−1", "above_valence_edge_in_hse06_ev": 4.38, "below_conduction_edge_in_hse06_ev": 1.36, "above_valence_edge_in_r2scan_ev": 3.5}], "vertical_levels": [{"from_charge": "0", "to_charge": "+1", "above_valence_edge_in_hse06_ev": 1.93, "below_conduction_edge_in_hse06_ev": 3.81}, {"from_charge": "0", "to_charge": "−1", "above_valence_edge_in_hse06_ev": 6.36, "below_conduction_edge_in_hse06_ev": -0.62, "notes_on_hse06": ["Here it lies within the conduction band."]}, {"from_charge": "−1", "to_charge": "0", "above_valence_edge_in_hse06_ev": 0.19, "below_conduction_edge_in_hse06_ev": 5.55}], "u_by_charge_in_hse06_ev": {"0": -2.6}, "states_in_hse06": [{"charge": "+1", "unpaired_electrons": 0, "lowest_of_the_charges_tried_at_fermi_levels": "below 4.38 eV", "formation_energy_in_r2scan_ev": 0.15, "correction_included_in_hse06_ev": 0.28, "bonds_of_the_added_P": "O at 1.50, O at 1.51, O at 1.52, O at 1.58 Å", "unpaired_electrons_tried_in_either_method": [0], "starts": {"HSE06": 1, "r²SCAN": 11}, "largest_force_ev_per_angstrom": 0.029}, {"charge": "0", "unpaired_electrons": 1, "carriers": "on or beside the defect", "formation_energy_in_r2scan_ev": 4.86, "bonds_of_the_added_P": "O at 1.57, O at 1.62, O at 1.68, O at 1.70 Å", "atoms_with_most_spin": [{"atom": "P112", "spin": 0.49}, {"atom": "O76", "spin": 0.19, "from_the_added_atom_angstrom": 1.6, "bonds": "P at 1.62, Al at 1.75 Å"}, {"atom": "O62", "spin": 0.18, "from_the_added_atom_angstrom": 1.7, "bonds": "Si at 1.65, P at 1.70 Å"}], "other_minima": [{"uncorrected_energy_over_this_in_hse06_ev": -0.24, "unpaired_electrons": 1, "carriers": "some trapped elsewhere in the film"}], "unpaired_electrons_tried_in_either_method": [1], "starts": {"HSE06": 2, "r²SCAN": 14}, "largest_force_ev_per_angstrom": 0.019, "relaxed_positions_of_atoms_that_moved_over_0.15_angstrom": {"Al15": [8.37, 3.81, 2.75], "Al27": [5.94, 2.25, 2.88], "O40": [4.22, 9.8, 3.45], "O42": [6.99, 3.19, 1.79], "O44": [3.01, 7.46, 0.84], "O52": [6.23, 0.59, 2.61], "O61": [1.81, 9.56, 1.85], "O62": [4.69, -0.62, 0.72], "O75": [5.46, 6.83, 1.79], "O76": [6.23, 2.26, 10.2], "O80": [6.57, 9.21, 2.21], "O81": [3.63, 5.13, 1.83], "O83": [0.35, 7.52, 1.15], "Si110": [5.35, 10.27, 2.46]}}, {"charge": "−1", "unpaired_electrons": 0, "carriers": "on or beside the defect", "lowest_of_the_charges_tried_at_fermi_levels": "above 4.38 eV", "formation_energy_in_r2scan_ev": 7.14, "correction_included_in_hse06_ev": 0.24, "bonds_of_the_added_P": "O at 1.56, O at 1.56, O at 1.57, Si at 2.26 Å", "other_minima": [{"uncorrected_energy_over_this_in_hse06_ev": 0.28, "unpaired_electrons": 0}], "unpaired_electrons_tried_in_either_method": [0, 2], "starts": {"HSE06": 2, "r²SCAN": 24}, "largest_force_ev_per_angstrom": 0.039, "relaxed_positions_of_atoms_that_moved_over_0.15_angstrom": {"Al9": [7.37, 3.07, 11.25], "Al18": [2.6, 10.43, 3.02], "Al20": [1.82, 1.98, 1.28], "O40": [4.22, 9.84, 3.09], "O41": [2.74, 5.6, 6.6], "O44": [2.96, 7.52, 0.82], "O45": [4.47, 2.85, 2.69], "O49": [1.93, 1.02, 3.05], "O52": [6.31, 0.65, 2.84], "O54": [2.81, 3.11, 10.85], "O55": [4.36, 0.34, 9.99], "O59": [0.24, 1.52, 0.85], "O61": [1.68, 9.55, 1.85], "O62": [3.35, 0.87, 1.16], "O65": [0.7, 2.55, 4.56], "O66": [9.74, 6.66, 10.94], "O70": [8.08, 4.57, 10.63], "O75": [5.42, 7.0, 1.74], "O76": [5.8, 2.19, 11.05], "O78": [4.08, 8.36, 5.79], "O81": [3.64, 5.25, 1.94], "O83": [0.29, 7.48, 1.09], "O86": [1.92, 4.12, 8.6], "O91": [6.82, 10.77, 10.56], "Si106": [2.07, 5.7, 8.01], "Si108": [2.88, 2.93, 9.31], "Si110": [5.46, 10.48, 2.35], "P112": [4.95, 0.9, 11.32]}}], "notes_on_the_results": {"warnings": ["HSE06 often shares a hole between two O in silica, as at five of our six sites of Al there, where spin resonance finds it on one."]}}